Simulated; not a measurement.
{"formula": "SmAsO4", "space_group": "I4_1/amd", "property": "Seebeck coefficient against doping and temperature", "of": {"carriers": "electrons"}, "method": {"name": "Boltzmann equation at a constant relaxation time, on r²SCAN's bands with spin–orbit coupling", "program": "VASP 6.6.1 and BoltzTraP2 26.3.1", "known_error": "In our only tests with gaps over 1 eV in r²SCAN, on three oxides and TiCoSb, whose gaps reach 2.2 eV, it fell short of all 14 measured coefficients, typically by a third."}, "notes": ["The bands are VASP's, with its own PAW files, since our DFT code can't give spin–orbit coupling with the PAW files that we made to hold 4f in the core. So their gap without the coupling can differ from the ground state's.", "BoltzTraP2 interpolated the bands from 122 k-points that symmetry leaves distinct, and misses further points near the edges by about 1 meV.", "Each mass is that of one parabolic band with as many electrons and the same conductivity or Seebeck coefficient.", "The values without an axis are for grains of all orientations side by side.", "While one sign of carrier conducts, the coefficient depends on how the relaxation time changes with energy, and not on its length. The second set of values has scattering in proportion to the density of states, which in doped crystals missed measurements by more, nearly always falling short, and sometimes had the wrong sign.", "Doping only moves the Fermi level in the static crystal's bands, which is crude at 10²¹ per cm³. Phonon drag and polarons are left out, and whether the crystal can be so doped or so heated isn't calculated.", "The remaining notes are on the crystal's structure and ground state.", "Sm is calculated as trivalent, with its 4f electrons held in the core, so their moment and levels are left out. Its PAW file is pslibrary's, regenerated with an added f projector that was set by agreement with VASP.", "Sm's empty 4f level may really lie below the conduction band, and narrow the gap.", "The gap in r²SCAN is usually too narrow, unless a real 4f level lies inside it."], "caution": "Some of these results are doubtful; see the notes after them.", "structure": {"origin_choice": 2, "cell": {"a": 7.204, "c": 6.389}, "sites": [["Sm", "4a", 0, 0.75, 0.125], ["As", "4b", 0, 0.25, 0.375], ["O", "16h", 0, 0.0706, 0.2048]], "relaxed_in": "r²SCAN", "starting_structure": "a calculated one from the Materials Project"}, "values": {"net_doping_per_cm3": [1e+18, 1e+19, 1e+20, 1e+21], "seebeck_coefficient_microvolt_per_K": {"300 K": [-396, -206, -66, null], "600 K": [-487, -292, -120, null], "900 K": [-543, -347, -166, null]}, "seebeck_coefficient_with_scattering_by_density_of_states_microvolt_per_K": {"300 K": [-346, -162, -40, null], "600 K": [-436, -243, -80, null], "900 K": [-487, -291, -113, null]}, "seebeck_coefficient_by_axis_microvolt_per_K": {"a": {"300 K": [-396, -206, -65, null], "600 K": [-487, -292, -120, null], "900 K": [-543, -346, -165, null]}, "c": {"300 K": [-396, -206, -66, null], "600 K": [-488, -293, -121, null], "900 K": [-544, -347, -166, null]}}, "conductivity_over_relaxation_time_1e18_per_ohm_m_s": {"300 K": [0.058, 0.58, 5.4, null], "600 K": [0.056, 0.56, 5.3, null], "900 K": [0.054, 0.53, 5.1, null]}, "conductivity_over_relaxation_time_by_axis_1e18_per_ohm_m_s": {"a": {"300 K": [0.058, 0.58, 5.4, null], "600 K": [0.056, 0.55, 5.3, null], "900 K": [0.053, 0.53, 5.1, null]}, "c": {"300 K": [0.059, 0.58, 5.5, null], "600 K": [0.056, 0.56, 5.4, null], "900 K": [0.054, 0.54, 5.2, null]}}, "fermi_level_above_the_conduction_band_bottom_eV": {"300 K": [-0.05, 0.02, 0.16, null], "600 K": [-0.16, -0.04, 0.14, null], "900 K": [-0.29, -0.11, 0.12, null]}, "conductivity_mass_in_electron_masses": {"300 K": [0.48, 0.49, 0.52, null], "600 K": [0.5, 0.51, 0.53, null], "900 K": [0.53, 0.53, 0.55, null]}, "seebeck_mass_in_electron_masses": {"300 K": [0.47, 0.47, 0.48, null], "600 K": [0.48, 0.48, 0.49, null], "900 K": [0.49, 0.49, 0.51, null]}, "highest_power_factor_over_relaxation_time_1e10_W_per_m_K2_s": {"300 K": 2.8, "600 K": 8.7, "900 K": 20}, "doping_at_that_power_factor_per_cm3": {"300 K": 3e+19, "600 K": 7e+20, "900 K": 8e+20}, "seebeck_coefficient_at_that_power_factor_microvolt_per_K": {"300 K": -130, "600 K": -54, "900 K": -80}, "with_a_coefficient_of_at_least_100_microvolt_per_K": {"highest_power_factor_over_relaxation_time_1e10_W_per_m_K2_s": {"600 K": 7.7, "900 K": 15}, "doping_at_that_power_factor_per_cm3": {"600 K": 8e+19, "900 K": 3e+20}, "seebeck_coefficient_at_that_power_factor_microvolt_per_K": {"600 K": -135, "900 K": -101}}, "gap_of_these_bands_eV": 4.78}, "ground_state": {"method": "r²SCAN", "program": "our DFT code", "energy_above_hull_meV_per_atom": 0, "magnetic_order_without_4f_moments": "none"}, "notes_on_the_results": {"notes": ["The bands have a gap of 4.78 eV, against a gap of 4.79 eV without spin–orbit coupling. The 4f electrons of Sm are held in the core. That leaves out their moments, which would scatter the carriers, and their levels, which may lie in the gap and trap them.", "Within 0.3 eV of their bottom, the conduction bands have minima at Γ (one valley).", "A null Seebeck coefficient at one doping is where the Fermi level would lie over 0.5 eV beyond the gap, which wasn't calculated.", "The highest power factor is sought among the dopings of 10¹⁷ to 10²¹ per cm³ that give the coefficient the carriers' own sign, and leave the Fermi level within 0.5 eV of the gap. At 600 and 900 K it is still rising at one of those limits. At 600 and 900 K its coefficient is under 100 μV/K in size, so the carriers' own conduction of heat would leave a poor thermoelectric."]}, "run_times": {"this_property": ["VASP, r²SCAN single point, 2 runs (12 atoms): 36 s (3×3×3 k-mesh, light settings) and 85 s (5×5×5 k-mesh) on 4 vCPUs (AMD EPYC).", "VASP, r²SCAN single point with band energies (12 atoms, 4×4×4 k-mesh, bands at 97 k-points): 4.9 min on 4 vCPUs (AMD EPYC).", "VASP, r²SCAN+SOC single point with band energies, 3 runs (12 atoms, 4×4×4 k-mesh): from 6.3 min (bands at 30 k-points) to 15 min (bands at 98 k-points) on 16 vCPUs, summing to 31 min.", "BoltzTraP2, band interpolation and Boltzmann transport (12 atoms, 12 bands, 122 irreducible k-points): 4 s on 4 vCPUs (AMD EPYC).", "BoltzTraP2, band interpolation and search for valleys (12 atoms, 12 bands, 122 irreducible k-points): 2 s on 4 vCPUs (AMD EPYC).", "Together these used 8.7 vCPU-hours."]}}